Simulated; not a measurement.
{"formula": "Sc5TaCo6", "space_group": "Immm", "property": "magnetic moments under pressure", "method": {"name": "r²SCAN, from cells of slightly less and more volume with the shape and atoms relaxed, at 0 K", "program": "dft", "known_error": "In our tests of r²SCAN on three strongly magnetic metals, the net moment's fall with pressure was within 12% of the measured one in two of them, but three times too small in YFe₂, and in 29 crystals whose d ln m/d ln V was 1 or more, another meta-GGA found no magnetic order in half, and typically differed by a factor of two in the rest."}, "notes": ["The values leave out spin–orbit coupling.", "The remaining notes are on the crystal's structure and ground state.", "r²SCAN can give a metal moments that are too large, or that the real one lacks, and can choose the wrong order."], "structure": {"cell": {"a": 4.412, "b": 6.252, "c": 13.26}, "sites": [["Sc", "2a", 0, 0, 0], ["Sc", "4i", 0, 0, 0.3312], ["Sc", "4j", 0.5, 0, 0.166], ["Ta", "2d", 0.5, 0, 0.5], ["Co", "4h", 0, 0.2322, 0.5], ["Co", "8l", 0, 0.2587, 0.1604]], "relaxed_in": "r²SCAN", "starting_structure": "a calculated one from the Alexandria database"}, "values": {"log_moment_slope_with_log_volume": 1.78, "hydrostatic_bulk_modulus_GPa": 120}, "ground_state": {"method": "r²SCAN", "program": "dft", "energy_above_hull_meV_per_atom": 0, "magnetic_order": "ferromagnetic"}, "notes_on_the_results": {"notes": ["With 2% less and more volume (steps of 0.02 in ln V), and the shape and atoms relaxed, in the same magnetic order, the pressure changes by +2.51 and −2.30 GPa, which is a bulk modulus of 120 GPa. Each 1% of volume changes a by 0.32%, b by 0.34% and c by 0.33%.", "The integral of the spin density's size, which is 0.97 μB per atom, changes by −3.55% when squeezed and by +3.58% when stretched, so d ln m/d ln V is 1.78. The net moment changes by +0.008 and −0.011 μB per formula unit."]}, "run_times": {"this_property": ["r²SCAN relaxation in a fixed cell, 6 runs (12 atoms, 480 k-points, spin-polarised): from 28 s to 74 s (both of those: 4 steps) on 16 vCPUs, summing to 4.5 min."]}}